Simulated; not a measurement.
{"formula": "Sr2MnAs2", "space_group": "Ibam", "property": "electronic permittivity and Born charges", "method": {"name": "HSE06 perturbation theory, with the ions held, on the structure from r²SCAN+rVV10, in its magnetic order and averaged over that order's domains", "program": "dft", "known_error": "In our tests of HSE06 on 15 magnetic insulators, beside four in which it gave no value or didn't finish, the electronic permittivity was typically 6% from the measured one, and no crystal's mean error was much over 10%, except in two compounds of Eu, whose values were 20 and 51% too high."}, "notes": ["The indices and the reflectance, at normal incidence, hold well below the gap and above the vibrations, and the polarisability is by Clausius and Mossotti's relation. A single permittivity is a mean over directions, and the single index and the reflectance follow from the mean electronic permittivity. The principal indices are listed lowest first, and the birefringence is their spread.", "Tensors have x along a and y in the plane of a and b, and a Born tensor is that of the atom at its site's listed position, with a row for each direction of the field.", "The structure's stability wasn't tested in HSE06.", "The remaining notes are on the crystal's structure and ground state.", "Without a U, the gap in r²SCAN+rVV10 of a compound with moments on an open d shell can be several times too narrow.", "r²SCAN+rVV10 can choose the wrong magnetic order, or give one to a crystal that really has none."], "caution": "Some of these results are doubtful; see the notes after them.", "values": {"electronic_permittivity": 7.91, "refractive_index": 2.81, "principal_refractive_indices": [2.736, 2.765, 2.93], "birefringence": 0.193, "reflectance_below_the_gap": 0.226, "electronic_polarisability_Å3_per_formula_unit": 22.4, "electronic_permittivity_tensor": [[7.65, 0, 0], [0, 7.49, 0], [0, 0, 8.58]], "born_charges_e": [{"site": "Sr", "mean": 2.38, "tensor": [[2.39, 0.45, 0], [0.09, 2.36, 0], [0, 0, 2.4]]}, {"site": "Mn", "mean": 1.23, "tensor": [[1.06, 0, 0], [0, 0.93, 0], [0, 0, 1.69]]}, {"site": "As", "mean": -2.99, "tensor": [[-2.92, -0.65, 0], [-0.6, -2.82, 0], [0, 0, -3.25]]}]}, "structure": {"cell": {"a": 6.72, "b": 12.798, "c": 6.26}, "sites": [["Sr", "8j", 0.1847, 0.3575, 0], ["Mn", "4a", 0, 0, 0.25], ["As", "8j", 0.2134, 0.1117, 0]], "relaxed_in": "r²SCAN+rVV10", "starting_structure": "a calculated one, made by putting other elements into a structure from the Materials Project or the Crystallography Open Database and relaxing it with the learned potential PET-OMat"}, "ground_state": {"method": "r²SCAN+rVV10", "program": "dft", "energy_above_hull_meV_per_atom": 0, "magnetic_order": "antiferromagnetic"}, "notes_on_the_results": {"notes": ["Those differ slightly, which adds to the error of any difference between the runs, and can by itself fail a check.", "The field's first k-mesh was too coarse, so HSE06's response is from a finer one.", "Where the gap without exact exchange is narrow or closed, as it is here, HSE06's electronic permittivity can be far off."]}, "run_times": {"this_property": ["HSE06 single point (20 atoms, 25 k-points, spin-polarised): 81 s on 16 vCPUs (AMD EPYC).", "HSE06 DFPT permittivity and Born charges with their ground state (20 atoms, 25 k-points, spin-polarised): 1.9 h on 32 vCPUs (AMD EPYC).", "PBEsol+U single point (20 atoms, 25 k-points, spin-polarised): 24 s on 4 vCPUs (AMD EPYC).", "PBEsol+U single point (20 atoms, 100 k-points, spin-polarised): 19 s on 16 vCPUs (AMD EPYC).", "PBEsol+U single point with band energies, 5 runs (20 atoms, 100 k-points, spin-polarised): from 23 s (bands at 10 k-points) to 46 s (bands at 64 k-points) on 16 vCPUs (AMD EPYC), summing to 2.5 min.", "HSE06 DFPT permittivity and Born charges with their ground state (20 atoms, 64 k-points, further k-points of its own for the field's response, spin-polarised): 67 min on 32 vCPUs (AMD EPYC).", "Together these used 99 vCPU-hours."]}}